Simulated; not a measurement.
{"formula": "WMo3Se2S6", "space_group": "P3m1", "property": "effective masses", "method": {"name": "r²SCAN+rVV10 without spin–orbit coupling or phonons, as the bare bands' conductivity masses, averaged over each edge's carriers at 300 K", "program": "The DFT code and BoltzTraP2 26.3.1", "known_error": "In our tests against HSE06 with spin–orbit coupling, r²SCAN's mean masses were 8% off for the electrons of 12 semiconductors and 13% off for the holes of nine, which were mostly too light."}, "notes": ["A carrier's mass is the harmonic mean over directions.", "The distance to the next band is the least at one k-point, among the states within 0.1 eV of the edge.", "A density-of-states mass gives the effective density of states at 300 K, and can lie under the conductivity mass where a band isn't parabolic.", "Spin–orbit coupling on its heavy atoms can change the masses markedly.", "Values are capped at 50 mₑ. A heavier mass is only rough, and the interpolation's noise can make it far too light."], "caution": "Some of these results are doubtful; see the notes after them.", "structure": {"cell": {"a": 3.203, "c": 25.244}, "sites": [["W", "1a", 0, 0, 0], ["Mo", "1a", 0, 0, 0.4912], ["Mo", "1b", "1/3", "2/3", 0.2458], ["Mo", "1b", "1/3", "2/3", 0.7452], ["Se", "1a", 0, 0, 0.6781], ["Se", "1a", 0, 0, 0.8123], ["S", "1a", 0, 0, 0.1846], ["S", "1a", 0, 0, 0.3071], ["S", "1b", "1/3", "2/3", 0.0615], ["S", "1b", "1/3", "2/3", 0.4299], ["S", "1b", "1/3", "2/3", 0.5524], ["S", "1b", "1/3", "2/3", 0.9385]], "relaxed_in": "r²SCAN+rVV10", "starting_structure": "a calculated one from the Alexandria database"}, "values": {"electron_mass_mₑ": 0.68, "electron_masses_by_direction_mₑ": {"in the ab plane": 0.45, "along c": "over 50"}, "electron_density_of_states_mass_mₑ": 2.0, "effective_density_of_conduction_states_at_300_K_per_cm3": 7e+19, "conduction_bottom_at": "K", "distance_to_the_next_conduction_band_eV": 0.0, "hole_mass_mₑ": 0.97, "hole_masses_by_direction_mₑ": {"in the ab plane": 0.71, "along c": 3.5}, "hole_density_of_states_mass_mₑ": 0.85, "effective_density_of_valence_states_at_300_K_per_cm3": 2e+19, "valence_top_at": "Γ", "distance_to_the_next_valence_band_eV": 0.09}, "ground_state": {"method": "r²SCAN+rVV10", "program": "dft", "energy_above_hull_meV_per_atom": 10, "magnetic_order": "none"}, "notes_on_the_results": {"notes": ["Electrons, whose edge lies at K: 0.45 mₑ in the ab plane and over 930 along c, with a harmonic mean of 0.68. Their density-of-states mass, with all bands and valleys, is 1.98 mₑ. Two bands meet at the edge, to within 5 meV.", "With spin–orbit coupling the conduction bottom is at H, so the electrons' masses may differ from these.", "The remaining notes are on the crystal's structure and ground state.", "At its size, the gap in r²SCAN+rVV10 is typically 20 to 40% too narrow, by our tests, and can be under half the real one."]}, "run_times": {"this_property": ["r²SCAN+rVV10 single point with band energies, 5 runs (12 atoms, 144 k-points): from 11 s (bands at 42 k-points) to 33 s (bands at 320 k-points) on 16 vCPUs (AMD EPYC), summing to 1.8 min.", "r²SCAN+rVV10 single point with band energies, 2 runs (12 atoms, 144 k-points): 14 s (bands at 1 k-point) and 15 s (bands at 6 k-points) on 4 vCPUs (AMD EPYC).", "BoltzTraP2, band interpolation and Boltzmann transport (12 atoms, 6 bands, 239 irreducible k-points): 40 s on 4 vCPUs (AMD EPYC).", "Together these used 33 vCPU-minutes."]}}